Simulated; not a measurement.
{"step": "Sc(CH3NCH2)(N(CH3)2)* → Sc(N(CH3)2)* + CH3NCH2*", "face": "Al₃Sc(111)", "about": "Part of a network of reactions for the thermal atomic layer deposition of Al3Sc on itself. The slab was cut from the crystal at rev-vdW-DF2's lattice (a = 4.094 Å), and is 7.3 Å thick, with its lowest 50% of atoms held and Al and Sc outermost. In rev-vdW-DF2 it had the lowest surface energy of 9 endings of 5 low-index faces that aren't polar, each in its smallest cell, at chemical potentials midway between those of the film's equilibria with its two neighbouring solids. In rev-vdW-DF2's tests of this slab with Cl, CO and an adatom, a finer k-mesh than the energies' moved an energy of adsorption by up to 0.03 eV (2.3%), a wider cell (where the site was the same) by 0.04 eV (2.8%), and more held layers by 0.11 eV (7.6%), where the percentages are of those energies' mean size.", "method": "Plane-wave PAW DFT in our DFT code. rev-vdW-DF2 made the structures and vibrations, from starts that learned potentials proposed, and r²SCAN+rVV10, optB88-vdW and RPBE are single points on those structures. optB88-vdW is close kin to rev-vdW-DF2, so their agreement shows little, and RPBE has no dispersion, so it binds large fragments too weakly. A star marks what is adsorbed. Each fragment is alone in its cell on a clean face, where a film that grows is crowded and rough. Energies are electronic, with no zero-point energy unless they say so. The slab is Al48Sc16, with its lowest 32 atoms held, in a cell of 1.16 nm² by 25 Å, with a dipole correction. Its k-mesh is 2×2 shifted for structures and 3×3 shifted for energies, which are extrapolated from a Gaussian smearing of 0.2 eV. Each energy had a search for lower electronic states. rev-vdW-DF2's also tested for a magnet, and the other methods have spin only where it found one. Wavenumbers are with the slab held still, so by the reduced mass the stretch of a bond to one of its atoms is too low, by up to about half where that atom is much the lighter. Reactants and products are each at their lowest found, and apart, from runs that aren't among those timed here. Atoms count as bonded within 1.22 times the sum of their covalent radii plus 0.1 Å, and hollows of different stacking aren't told apart.", "search": "The learned potential PET-MAD began 18 scans and 40 guesses with the bonds half made, and refined the lowest, which it also tried at 24 other places. Another learned potential climbed from 32 copies of the lowest tops. DFT tried 4 of the lowest paths, and a lower one may exist. Moves between sites and conformers are taken to be faster than the step. One calculator jumped between all these structures, which is the likely cause of any warning on its trajectory's energy.", "known_errors": ["Against 15 barriers of small molecules on Ru, Rh, Ir and NiAl, derived from measurements (three are those of functionals that match molecular beams, one of them RPBE), the mean absolute error was 0.41 eV (46% of the mean size) in rev-vdW-DF2, 0.50 (55%) in r²SCAN+rVV10, 0.35 (39%) in optB88-vdW and 0.16 (18%) in RPBE. On average rev-vdW-DF2 put the 7 from the gas 0.56 eV (77%) too low, the 5 splittings on the surface 0.29 eV (31%) too low and the 3 recombinations 0.28 eV (22%) too high. In rev-vdW-DF2, 29 differences between them of over 0.2 eV (0.87 on average) were 58% off, and 86% had the right sign. So rev-vdW-DF2 missed our pass mark (0.2 eV and 25%, with differences under 50% off and 85% right in sign). RPBE met it. Trends between faces are barely tested. No measured case had a halogen, a precursor or a large ligand, or was on Mo or a silicide.", "In all 26 whole reactions that were checked against tabulated enthalpies (of metal halides, carbonyls and RuO₄), all four methods put the way from the gaseous precursor to the film too far uphill, by a mean 1.6 to 1.9 eV a molecule (47% to 57% of the mean size). Their spread doesn't show this error, and how it's shared among the steps is unknown.", "A random 162 steps were searched again on PET-MAD alone, about three times as hard and from another seed. In rev-vdW-DF2 its top was over 0.1 eV lower (about 14% of a typical barrier) in 24, and that much higher in 11. Only 10 of the lower ones were converged saddles that lead to the products, and those were at most 0.5 eV lower.", "As a test of the program alone, VASP made r²SCAN+rVV10 single points on the same structures for 1099 steps of smaller fragments without spin. Its barriers differed from our DFT code's by a mean 0.004 eV (0.6% of their mean size), and by at most 0.03."], "outcome": "The top is a saddle that was converged on DFT's forces, with a negative curvature along its mode. DFT relaxations from its two sides gave the structures before and after it. Those could stop at 0.05 eV/Å, so either may be a shelf and no true minimum.", "top_above_the_reactants_eV": {"rev-vdW-DF2": 1.0, "r²SCAN+rVV10": 1.1, "optB88-vdW": 1.0, "RPBE": 1.03, "range": "0.10 eV, 10% of their mean size (0.10 eV without RPBE)"}, "reaction_energy_eV": {"rev-vdW-DF2": 0.2, "r²SCAN+rVV10": 0.15, "optB88-vdW": 0.24, "RPBE": 0.24, "range": "0.09 eV, 43% of their mean size (0.09 eV without RPBE)", "signs": "agree"}, "rates": {"about": "By transition-state theory, at kT/h over the highest in free energy of the top and the two sides, with no tunnelling, diffusion or count of equivalent paths. Where two fragments meet, a constant is per site, and is to be multiplied by both coverages. The adsorbate's atoms vibrate harmonically on a rigid slab, with imaginary modes and those under 50 cm⁻¹ raised to that, which understates the entropy of what is loosely bound.", "°C": [200, 300, 400], "forward": {"rev-vdW-DF2_zero_point_change_to_the_top_eV": 0.0, "rev-vdW-DF2_prefactor_over_the_top_at_300_°C_per_s": "3.7e+12", "log10_rate_constant_per_s": {"rev-vdW-DF2": [1.9, 3.8, 5.1], "r²SCAN+rVV10": [0.8, 2.9, 4.3], "optB88-vdW": [1.9, 3.8, 5.1], "RPBE": [1.6, 3.6, 4.9], "range": [1.1, 0.9, 0.8], "range_without_RPBE": [1.1, 0.9, 0.8]}}, "backward": {"rev-vdW-DF2_zero_point_change_to_the_top_eV": -0.01, "rev-vdW-DF2_prefactor_over_the_top_at_300_°C_per_s": "7.5e+12", "log10_rate_constant_per_s": {"rev-vdW-DF2": [4.4, 5.9, 7.0], "r²SCAN+rVV10": [2.8, 4.6, 5.8], "optB88-vdW": [4.8, 6.2, 7.2], "RPBE": [4.6, 6.1, 7.1], "range": [2.0, 1.6, 1.4], "range_without_RPBE": [2.0, 1.6, 1.4]}}}, "in_rev-vdW-DF2": {"apart": {"Sc(CH3NCH2)(N(CH3)2)*": "Sc to 3 Al and 2 Sc; C to 1 Al and 1 Sc; N to 1 Sc (×2)", "Sc(N(CH3)2)*": "Sc to 3 Al and 1 Sc; N to 1 Sc", "CH3NCH2*": "C to 1 Al and 1 Sc; N to 1 Al and 1 Sc"}, "along_the_path": {"before": {"eV_against_the_top_on_the_structures_mesh": -0.19, "parting_Sc1–C2_Å": 2.29, "bonded": "Sc to 2 Al and 1 Sc; C to 1 Al; N to 1 Al and 1 Sc; N to 1 Sc"}, "top": {"eV_against_the_top_on_the_structures_mesh": 0.0, "parting_Sc1–C2_Å": 2.81, "bonded": "Sc to 3 Al and 1 Sc; C to 1 Al; N to 1 Al and 1 Sc; N to 1 Sc"}, "after": {"eV_against_the_top_on_the_structures_mesh": -0.44, "parting_Sc1–C2_Å": 4.51, "bonded": "Sc to 3 Al and 1 Sc; C to 1 Al and 1 Sc; N to 1 Al and 1 Sc; N to 1 Sc"}}, "at_the_top": {"bonds_to_the_slab_Å": {"Sc1–Al(s)": [2.66, 3.2, 3.23], "Sc1–Sc(s)": [3.0], "C2–Al(s)": [2.1], "N5–Al(s)": [1.99], "N5–Sc(s)": [2.27], "N14–Sc(s)": [2.75]}, "own_bonds_Å": {"Sc1–C2": 2.81, "Sc1–H3": 2.13, "C2–H3": 1.16, "C2–N5": 1.46, "N5–C6": 1.47, "Sc1–C10": 2.64, "Sc1–N14": 2.0, "C10–N14": 1.46, "N14–C15": 1.46}, "bader_charge_e": -0.91, "bader_charges_e": {"Sc1": 1.31, "C2": -0.3, "N5": -1.38, "C6": 0.3, "C10": 0.28, "N14": -1.18, "C15": 0.34}, "work_function_eV": {"clean": 4.43, "with_it": 3.27}, "d_band_centre_of_the_bonded_atoms_when_clean_eV": 1.95, "largest_move_of_a_slab_atom_Å": 0.35, "wavenumbers_cm-1": "69i 64 79 87 124 134 156 182 184 210 215 228 263 266 282 340 345 365 520 551 621 883 888 1039 1051 1059 1079 1098 1102 1125 1135 1210 1243 1361 1363 1385 1389 1410 1414 1420 1434 1437 1469 2334 2760 2851 2856 2863 2872 2896 2908 2917 2966 2986", "structure_Å": "Sc1 0.00 0.00 2.10; C2 0.35 2.79 1.91; H3 0.65 1.95 2.66; H4 -0.31 3.42 2.55; N5 1.58 3.48 1.54; C6 2.35 3.89 2.73; H7 2.59 3.00 3.36; H8 1.77 4.60 3.35; H9 3.29 4.37 2.44; C10 -2.07 -1.10 3.30; H11 -1.22 -1.79 3.07; H12 -2.96 -1.67 2.96; H13 -2.13 -0.97 4.40; N14 -1.93 0.17 2.61; C15 -2.88 1.16 3.11; H16 -2.69 2.14 2.65; H17 -3.92 0.88 2.88; H18 -2.79 1.25 4.21; Sc(s) -1.99 -0.03 -0.14; Al(s) 0.99 0.01 -0.36; Al(s) -0.61 2.40 0.08; Al(s) -0.47 -2.45 0.06; Sc(s) 0.98 4.98 -0.05; Al(s) 2.49 2.52 0.06"}}, "run_times": ["a search for a fragment's poses with the learned potential PET-MAD (82 atoms): 600 s on 16 vCPUs (AMD EPYC).", "a search for a step's saddles with the learned potential PET-MAD (82 atoms): 755 s on 16 vCPUs (AMD EPYC).", "rev-vdW-DF2 search for a saddle and its ends in our DFT code, with the learned potential PET-MAD choosing the steps, 2 runs (82 atoms): 377 to 528 s each on 16 vCPUs (AMD EPYC).", "rev-vdW-DF2 relaxation of a slab in our DFT code (64 atoms): 17 s on 16 vCPUs (AMD EPYC).", "rev-vdW-DF2 single point on a slab in our DFT code, with a search for lower electronic states, 3 runs (64 to 82 atoms): 14 to 184 s each on 16 vCPUs (AMD EPYC).", "r²SCAN+rVV10 single point on a slab in our DFT code, with a search for lower electronic states, 2 runs (64 to 82 atoms): 59 to 115 s each on 16 vCPUs (AMD EPYC).", "optB88-vdW single point on a slab in our DFT code, with a search for lower electronic states, 2 runs (64 to 82 atoms): 23 to 33 s each on 16 vCPUs (AMD EPYC).", "RPBE single point on a slab in our DFT code, with a search for lower electronic states, 2 runs (64 to 82 atoms): 12 to 23 s each on 16 vCPUs (AMD EPYC).", "searches for saddles and their ends with a learned potential, and not DFT (82 atoms): 43 s on one shared H100.", "rev-vdW-DF2 force constants of an adsorbate by finite differences in our DFT code, 3 runs (82 atoms): 382 to 515 s each on 16 vCPUs (AMD EPYC)."]}